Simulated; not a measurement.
{"formula": "La4NiSn2", "space_group": "P2_1/m", "property": "relaxed structure and formation energy", "method": {"name": "r²SCAN", "program": "dft", "known_error": "On alloys and other crystals with few anions or none in our tests, it missed measured formation enthalpies by 0.05 eV per atom and volumes by 1.5% on average. Its competing phases and elements may have used any of our builds. Put on one zero, their energies agreed within 0.13 meV per atom in nine of ten, but about one magnetic run in fifty ended in another state."}, "notes": ["A learned potential took the relaxation's first steps, and DFT finished it. No distortion of lower symmetry was looked for, except any that an order of spins or orbitals brings, so the crystal may be unstable against one.", "The values with spin–orbit coupling rest on a further run, with no atom moved. All the others leave it out.", "The hull is built from a list of measured and predicted phases of these elements, in the same method. Most of those were relaxed by a learned potential and then loosely by DFT, which in a few left the potential's cell as it was.", "In our tests the cohesive energies of 22 transition metals missed by 0.4 eV per atom on average, and a compound carries its elements' errors in proportion.", "The states at the Fermi level are averaged over about 0.1 eV.", "A label such as La1 counts that element's sites, in the structure's order.", "The formation energy is relative to double hcp La, ferromagnetic fcc Ni and grey Sn.", "Our list of phases has no other structure of this formula, so none was compared.", "r²SCAN puts grey tin, the reference for Sn, about 0.1 eV per atom too far below white tin, the metal (against the real difference in Mehl et al., arXiv:2010.07168). So a metal's formation energy can be about 0.1 eV too high for each Sn atom, as our fit to measured intermetallics also finds, with a wide scatter. That changes its energy above the hull only where elemental Sn is a competing phase."], "values": {"formation_energy_eV_per_atom": -0.64, "energy_above_hull_meV_per_atom": 71, "cohesive_energy_eV_per_atom": 4.48, "band_gap_eV": 0.0, "states_at_fermi_level_per_eV_per_atom": 0.6, "unenhanced_sommerfeld_coefficient_mJ_per_K2_per_mol_of_atoms": 1.42, "density_g_per_cm3": 6.44, "volume_Å3_per_atom": 31.39, "magnetic_order": "none", "formation_energy_with_spin_orbit_eV_per_atom": -0.642, "band_gap_with_spin_orbit_eV": 0.0, "states_at_fermi_level_with_spin_orbit_per_eV_per_atom": 0.6, "dimensions_of_bonding": 3, "is_polar": false, "nearest_neighbours_Å": {"La–Ni": 2.54, "Ni–Sn": 2.57, "La–Sn": 3.32}, "neighbours": {"La1": "1 Ni at 2.56 Å, 5 Sn at 3.32 to 3.96 Å and 4 La (2 at 3.86 and 2 at 3.95 Å)", "La2": "1 Ni at 2.54 Å, 5 Sn at 3.38 to 3.72 Å and 6 La (2 at 3.88, 2 at 4.01 and 2 at 4.04 Å) [2 more Ni at 3.83 Å]", "La3": "1 Ni at 2.82 Å, 4 Sn at 3.34 to 3.43 Å and 7 La at 3.50 to 4.04 Å", "Ni": "4 La (1 at 2.54, 1 at 2.56 and 2 at 2.82 Å) and 1 Sn at 2.57 Å", "Sn1": "1 Ni at 2.57 Å and 5 La (2 at 3.38 and 3 at 3.43 Å) [4 more La at 3.62 to 3.72 Å]", "Sn2": "9 La at 3.32 to 3.96 Å"}, "lowest_mixture_of_other_formulas": [{"formula": "La5NiSn2", "space_group": "Pbam", "share_of_atoms": 0.457, "formation_energy_eV_per_atom": -0.645, "structure_is_by_analogy": true}, {"formula": "La2NiSn", "space_group": "Pnma", "share_of_atoms": 0.343, "formation_energy_eV_per_atom": -0.668, "structure_is_by_analogy": true}, {"formula": "La4Sn3", "space_group": "I-43d", "share_of_atoms": 0.2, "formation_energy_eV_per_atom": -0.931, "structure_is_by_analogy": true}], "energy_above_that_mixture_meV_per_atom": 71}, "structure": {"cell": {"a": 6.649, "b": 7.085, "c": 9.697, "beta": 105.86}, "sites": [["La", "2e", 0.1965, 0.25, 0.1003], ["La", "2e", 0.7108, 0.25, 0.5988], ["La", "4f", 0.2744, 0.0029, 0.7534], ["Ni", "2e", 0.4692, 0.25, 0.3453], ["Sn", "2e", 0.1471, 0.25, 0.4432], ["Sn", "2e", 0.6859, 0.25, 0.9426]], "relaxed_in": "r²SCAN", "before_relaxation": {"source": "a calculated one from the Alexandria database", "space_group": "P2_1/m", "cell": {"a": 6.604, "b": 7.021, "c": 9.721, "beta": 104.07}, "sites": [["La", "2e", 0.1936, 0.25, 0.1023], ["La", "2e", 0.7143, 0.25, 0.5989], ["La", "4f", 0.2765, 0.004, 0.7586], ["Ni", "2e", 0.4668, 0.25, 0.3477], ["Sn", "2e", 0.1384, 0.25, 0.4461], ["Sn", "2e", 0.6891, 0.25, 0.9406]]}}, "notes_on_the_results": {"notes": ["No lower state came from starting with parallel or opposed spins."]}, "run_times": {"relaxation_and_ground_state": ["The learned potential PET-OMat, first guess at the structure, which DFT may not use (14 atoms): 10 s on 4 vCPUs (AMD EPYC).", "r²SCAN single point, 2 runs (14 atoms): 29 s (72 k-points, light settings) and 58 s (24 k-points, spin-polarised) on 4 vCPUs (Intel Xeon).", "r²SCAN single point, 11 runs: from 24 s (14 atoms, 72 k-points, spin-polarised, light settings) to 1.9 min (28 atoms, 36 k-points, spin-polarised, light settings) on 16 vCPUs, summing to 8.5 min.", "r²SCAN relaxation (14 atoms, 90 k-points, 10 steps): 31 s on 16 vCPUs (Intel Xeon).", "r²SCAN single point with band energies (14 atoms, 112 k-points, bands at 180 k-points): 19 s on 16 vCPUs (AMD EPYC).", "r²SCAN single point with density of states (14 atoms, 54 k-points, 432-point k-mesh for the density of states): 16 s on 16 vCPUs (Intel Xeon).", "r²SCAN+SOC single point with density of states (14 atoms, 54 k-points, 432-point k-mesh for the density of states): 1.9 min on 16 vCPUs (AMD EPYC).", "Together these used 3.2 vCPU-hours."]}}